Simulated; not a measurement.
{"step": "Ti(CH3)Cl3* → Ti(CH3)Cl2* + Cl*", "covered_by": "Ti*, 25 in the cell, or 17.9 a nm²", "face": "Al₃Ti(110)", "about": "Part of a network of reactions for the thermal atomic layer deposition of Al3Ti on itself. The slab was cut from the crystal at rev-vdW-DF2's lattice (a = 3.833, c = 8.610 Å), and is 8.1 Å thick, with its lowest 57% of atoms held and Al outermost. In rev-vdW-DF2 it had the lowest surface energy of 23 endings of 9 low-index faces that aren't polar, each in its smallest cell, at chemical potentials midway between those of the film's equilibria with its two neighbouring solids. In rev-vdW-DF2's tests of this slab with Cl, CO and an adatom, a finer k-mesh than the energies' moved an energy of adsorption by up to 0.03 eV (1.9%), a wider cell (where the site was the same) by 0.007 eV (0.5%), and more held layers by 0.07 eV (4.5%), where the percentages are of those energies' mean size.", "method": "Plane-wave PAW DFT in our DFT code. rev-vdW-DF2 made the structures and vibrations, from starts that learned potentials proposed, and r²SCAN+rVV10, optB88-vdW and RPBE are single points on those structures. optB88-vdW is close kin to rev-vdW-DF2, so their agreement shows little. RPBE has no dispersion, so it binds large fragments too weakly, to the slab and to each other. A star marks what is adsorbed. Energies are electronic, with no zero-point energy unless they say so. PET-MAD ran with D3 dispersion. The slab is Al66Ti18, with its lowest 48 atoms held, in a cell of 1.40 nm² by 27.5 Å, with a dipole correction. Its k-mesh is 2×2 shifted for structures and 3×3 shifted for energies, which are extrapolated from a Gaussian smearing of 0.2 eV. Each energy had a search for lower electronic states. rev-vdW-DF2's also tested for a magnet, and the other methods have spin only where it found one. But r²SCAN+rVV10, which favours magnets, was tried with spin on this layer in any case. In a bond or a structure the slab's atoms are marked (s) and the layer's (l), and z is from the slab's highest atom under the layer alone. Atoms count as bonded within 1.22 times the sum of their covalent radii plus 0.1 Å, and hollows of different stacking aren't told apart. Wavenumbers are with the slab held still, so by the reduced mass the stretch of a bond to one of its atoms is too low, by up to about half where that atom is much the lighter. The layer is held still too, so the stretch of a heavy atom's bond to one of its light atoms can be several times too low. The layer serves as the surface. Its atoms stay near their places in the lowest arrangement found in which all touch the slab, and none of the slab's moves by over about 1.8 Å. Each energy is taken against that layer alone. Whatever the equation names is added to the whole layer. Whether such a layer would form, or last at a process's temperature, isn't tested here. Each reactant and product is at its lowest found, in a cell of its own with the whole layer.", "the_layer_alone_in_rev-vdW-DF2": {"copies_by_their_bonds": {"Ti to 1 Al": 11, "Ti to 4 Al and 1 Ti": 6, "Ti to 5 Al": 6, "Ti to 2 Al": 2}, "contacts_of_bonding_length_between_copies": {"Ti–Ti": 77}, "it_rebuilds_the_face": "It moves atoms of the slab by up to about 1.1 Å."}, "search": "The learned potential PET-MAD began 18 scans and 40 guesses with the bonds half made, and refined the lowest. DFT tried 3 of its lowest paths, and a lower one may exist. Moves between sites are taken to be faster than the step.", "known_errors": ["Against 15 barriers of small molecules on Ru, Rh, Ir and NiAl, derived from measurements (three are those of functionals that match molecular beams, one of them RPBE), the mean absolute error was 0.41 eV (46% of the mean size) in rev-vdW-DF2, 0.50 (55%) in r²SCAN+rVV10, 0.35 (39%) in optB88-vdW and 0.16 (18%) in RPBE. On average rev-vdW-DF2 put the 7 from the gas 0.56 eV (77%) too low, the 5 splittings on the surface 0.29 eV (31%) too low and the 3 recombinations 0.28 eV (22%) too high. In rev-vdW-DF2, 29 differences between them of over 0.2 eV (0.87 on average) were 58% off, and 86% had the right sign. So rev-vdW-DF2 missed our pass mark (0.2 eV and 25%, with differences under 50% off and 85% right in sign). RPBE met it. Trends between faces are barely tested. No measured case had a halogen, a precursor or a large ligand, or was on Mo or a silicide.", "In all 26 whole reactions that were checked against tabulated enthalpies (of metal halides, carbonyls and RuO₄), all four methods put the way from the gaseous precursor to the film too far uphill, by a mean 1.6 to 1.9 eV a molecule (47% to 57% of the mean size). Their spread doesn't show this error, and how it's shared among the steps is unknown.", "That check is of clean faces. Among spectators only two values were checked, water's binding among O on Ru and CO's barrier to burning among O on Rh (with 0.44 of a layer, against the measured 0.5), and the mean absolute error was 0.18 eV (20% of the mean size) in rev-vdW-DF2, 0.33 (37%) in r²SCAN+rVV10, 0.18 (21%) in optB88-vdW and 0.27 (30%) in RPBE. These are too few for a pass.", "A lower arrangement may exist. A fragment that is no step's reactant has seldom had such a start.", "Of 161 random states and tops on covered faces, a search twice as long from another seed found one lower by over 0.1 eV for 29 (18%), by 1.12 eV at most, and only a higher one for 25. It found one for 1 of the 2 that had none.", "In 14 random cases with no spin in the narrower cells, VASP's r²SCAN+rVV10 gave the saddles' heights over their two ends within 0.008 eV of this program's on average (1.0% of their mean size), and 0.04 eV at worst."], "outcome": "The top is a saddle that was converged on DFT's forces, with a negative curvature along its mode. DFT relaxations from its two sides gave the structures before and after it. Those could stop at 0.05 eV/Å, so either may be a shelf and no true minimum.", "top_above_the_reactants_eV": {"covered": {"rev-vdW-DF2": 0.12, "RPBE": 0.05}, "clean": {"rev-vdW-DF2": 0.56, "r²SCAN+rVV10": 0.62, "optB88-vdW": 0.54, "RPBE": 0.4}}, "top_above_the_free_molecule_eV": {"covered": {"rev-vdW-DF2": -6.27, "r²SCAN+rVV10": -6.67, "optB88-vdW": -6.26, "RPBE": -4.59, "range": "2.08 eV, 35% of their mean size (0.41 eV without RPBE)", "signs": "agree"}, "clean": {"rev-vdW-DF2": -1.69, "r²SCAN+rVV10": -1.71, "optB88-vdW": -1.71, "RPBE": -0.52}}, "rise_of_the_top_from_the_clean_face_eV": {"rev-vdW-DF2": -4.58, "r²SCAN+rVV10": -4.95, "optB88-vdW": -4.55, "RPBE": -4.07, "range": "0.88 eV, 19% of their mean size (0.40 eV without RPBE)", "signs": "agree"}, "rates": {"about": "By transition-state theory, at kT/h over the highest in free energy of the top and the two sides, with no tunnelling, diffusion or count of equivalent paths. Where two fragments meet, a constant is per site, and is to be multiplied by both coverages. The adsorbate's atoms vibrate harmonically on a rigid slab, with imaginary modes and those under 50 cm⁻¹ raised to that, which understates the entropy of what is loosely bound. They leave out the layer's own vibrations and the entropy of its arrangements. The products apart have no energy here, so no rise to them is counted.", "°C": [200, 300, 400], "forward": {"rev-vdW-DF2_zero_point_change_to_the_top_eV": -0.01, "rev-vdW-DF2_prefactor_over_the_top_at_300_°C_per_s": "4.3e+12", "log10_rate_constant_per_s": {"rev-vdW-DF2": [11.5, 11.7, 11.8], "r²SCAN+rVV10": [11.7, 11.9, 12.0], "optB88-vdW": [11.7, 11.9, 12.0], "RPBE": [12.2, 12.3, 12.3], "range": [0.7, 0.6, 0.5], "range_without_RPBE": [0.2, 0.2, 0.2]}}, "from_the_gas": {"about": "Of an ideal gas that is trapped at every collision, and then either leaves or takes this step, on 15 sites a nm².", "collisions_per_site_and_s_at_10_Pa": [6200.0, 5600.0, 5200.0], "log10_chance_per_collision": {"rev-vdW-DF2": [0.0, 0.0, 0.0], "r²SCAN+rVV10": [0.0, 0.0, 0.0], "optB88-vdW": [0.0, 0.0, 0.0], "RPBE": [0.0, 0.0, 0.0], "range": [0.0, 0.0, 0.0], "range_without_RPBE": [0.0, 0.0, 0.0]}}}, "in_rev-vdW-DF2": {"apart": {"Ti(CH3)Cl3*": "Ti to 7 Ti; C to 2 Ti; Cl to 2 Ti (×2); Cl to 1 Ti"}, "along_the_path": {"before": {"eV_against_the_top_on_the_structures_mesh": -0.03, "parting_Ti1–Cl7_Å": 2.68, "bonded": "Ti to 7 Ti; C to 2 Ti; H to 1 Ti; Cl to 2 Ti (×3)"}, "top": {"eV_against_the_top_on_the_structures_mesh": 0.0, "parting_Ti1–Cl7_Å": 3.07, "bonded": "Ti to 7 Ti; C to 2 Ti; H to 1 Ti; Cl to 2 Ti (×3)"}, "after": {"eV_against_the_top_on_the_structures_mesh": -0.22, "parting_Ti1–Cl7_Å": 3.99, "bonded": "Ti to 7 Ti; C to 2 Ti; H to 1 Ti; Cl to 2 Ti (×2); Cl to 3 Ti"}}, "at_the_top": {"bonds_to_the_slab_Å": {"Ti1–Ti(l)": [2.59, 2.74, 2.75, 2.79, 3.23, 3.27, 3.34], "C2–Ti(l)": [2.26, 2.35], "H3–Ti(l)": [2.12], "Cl6–Ti(l)": [2.41, 2.66], "Cl7–Ti(l)": [2.39, 2.62], "Cl8–Ti(l)": [2.4, 2.68]}, "own_bonds_Å": {"Ti1–C2": 2.5, "C2–H3": 1.13, "C2–H4": 1.11, "C2–H5": 1.11, "Ti1–Cl6": 2.61, "Ti1–Cl8": 2.57}, "bader_charge_e": -2.17, "bader_charges_e": {"Ti1": 0.69, "C2": -0.58, "H3": -0.05, "H4": -0.02, "H5": 0.01, "Cl6": -0.74, "Cl7": -0.74, "Cl8": -0.73}, "work_function_eV": {"the_layer_alone": 3.64, "with_it": 3.94}, "wavenumbers_cm-1": "57i 85 91 106 120 152 161 178 192 204 231 242 249 285 351 374 522 684 1262 1333 1365 2685 2819 2887", "structure_Å": "Ti1 0.00 0.00 2.86; C2 1.36 1.86 3.83; H3 2.47 2.00 3.97; H4 1.14 1.03 4.55; H5 0.92 2.76 4.30; Cl6 1.52 -1.74 4.07; Cl7 -1.69 -2.30 3.99; Cl8 -1.64 1.56 4.07; Ti(l) 0.03 -2.63 2.05; Ti(l) -2.65 1.66 1.90; Ti(l) -0.09 2.47 2.08; Ti(l) 1.26 -0.11 0.44; Ti(l) 2.65 -1.82 1.94; Ti(l) 2.45 1.85 1.85; Ti(l) -1.32 -0.16 0.41; Ti(l) -2.65 -2.01 1.82"}}, "doubts": ["Some of these results are doubtful; see the notes after them."], "notes_on_the_results": {"doubts": ["Ti(CH3)Cl3* moves distant atoms of the slab or the layer by up to 0.98 Å, so its energy may include a change of the face itself.", "Ti(CH3)Cl3* had the program's warning on its electronic state: changed order, unconfirmed state.", "On PET-MAD 94 of 112 starts of Ti(CH3)Cl3* broke up, so it may split as it lands. Its state is only the lowest that stayed whole.", "The top moves an atom of the slab or the layer by 0.8 Å, so it doesn't simply lie on the face as that was cut.", "The top had the program's warning on its electronic state: changed order, unconfirmed state.", "The layer alone had the program's warning on its electronic state: changed order."]}, "run_times": ["a search for a fragment's layers with the learned potential PET-MAD (114 atoms): 2,484 s on 16 vCPUs (AMD EPYC).", "anneals by molecular dynamics, and relaxations with a learned potential, and not DFT (109 atoms): 107 s on one shared H100.", "relaxations with a learned potential, and not DFT (109 atoms): 1 s on one shared H100.", "rev-vdW-DF2 relaxation of a slab in our DFT code, 3 runs (109 atoms): 155 to 333 s each on 16 vCPUs (AMD EPYC).", "rev-vdW-DF2 single point on a slab in our DFT code, with a search for lower electronic states, 4 runs (109 to 117 atoms): 36 to 1,321 s each on 16 vCPUs (AMD EPYC, Intel Xeon).", "a search for a fragment's poses with the learned potential PET-MAD (117 atoms): 2,188 s on 16 vCPUs (Intel Xeon).", "a search for a step's saddles with the learned potential PET-MAD, 2 runs (117 atoms): 1,014 to 1,783 s each on 16 vCPUs (AMD EPYC, Intel Xeon).", "rev-vdW-DF2 search for a saddle and its ends in our DFT code, with the learned potential PET-MAD choosing the steps (117 atoms): 1,564 s on 16 vCPUs (Intel Xeon).", "r²SCAN+rVV10 single point on a slab in our DFT code, with a search for lower electronic states, 2 runs (109 to 117 atoms): 240 to 441 s each on 16 vCPUs (AMD EPYC, Intel Xeon).", "optB88-vdW single point on a slab in our DFT code, with a search for lower electronic states, 2 runs (109 to 117 atoms): 60 to 86 s each on 16 vCPUs (AMD EPYC).", "RPBE single point on a slab in our DFT code, with a search for lower electronic states, 2 runs (109 to 117 atoms): 111 to 184 s each on 16 vCPUs (Intel Xeon).", "r²SCAN+rVV10 single point on a slab in our DFT code, with a search for lower electronic states, 2 runs (109 to 117 atoms): 2,015 to 3,486 s each on 32 vCPUs (AMD EPYC).", "rev-vdW-DF2 force constants of an adsorbate by finite differences in our DFT code, 2 runs (117 atoms): 466 to 567 s each on 16 vCPUs (AMD EPYC)."]}